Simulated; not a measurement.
{"formula": "AmTeO5", "space_group": "P-1", "property": "band gap", "method": {"name": "HSE06, without phonons or spin–orbit coupling", "program": "our DFT code", "known_error": "We have no test on such magnets, and in our tests on four magnetic dioxides of actinides HSE06 missed the measured gap by 0.3 eV on average."}, "notes": ["Whether the gap is direct is judged in the zone of the magnetic cell, which is twice as large as the crystal's primitive cell and folds its bands.", "With americium this gap may depend on the code: in our one test, of its diiodide, VASP's was 0.4 eV narrower than our DFT code's.", "Spin–orbit coupling, which is left out, splits a partly filled f shell, and may change this gap markedly.", "The remaining notes are on the crystal's structure and ground state.", "Nearly all the compounds of Am from which the hull is built are copies of like elements' compounds, so a missing competing phase is likelier than usual.", "A partly filled 5f shell has several states in r²SCAN, and a calculation can end in one that is up to 0.1 eV per atom above the lowest, with another gap and another ranking of the magnetic orders. An order of the 5f electrons can distort a crystal far more here than it really does: in our tests it strained a cubic one by 3.5%. In our tests against measurement, r²SCAN bound trivalent americium too weakly, by about 0.8 eV for each Am atom, and tetravalent by 0.4. So it can make americium divalent where it really isn't.", "r²SCAN puts the filled 5f levels of americium too high and the empty ones too low, so the real gap may be much wider than r²SCAN's, as it was by 1.5 to 2 eV in our tests of three dioxides.", "r²SCAN can choose the wrong magnetic order, or give one to a crystal that really has none."], "caution": "The crystal's structure or ground state is in some doubt; see the notes after the results.", "structure": {"cell": {"a": 5.358, "b": 5.48, "c": 7.61, "alpha": 69.11, "beta": 69.84, "gamma": 72.71}, "sites": [["Am", "2i", 0.4651, 0.5302, 0.2483], ["Te", "1a", 0, 0, 0], ["Te", "1b", 0, 0, 0.5], ["O", "2i", 0.0578, 0.9081, 0.2596], ["O", "2i", 0.2602, 0.6757, 0.9906], ["O", "2i", 0.2696, 0.6807, 0.5448], ["O", "2i", 0.2762, 0.1993, 0.3697], ["O", "2i", 0.2886, 0.1831, 0.8889]], "relaxed_in": "r²SCAN", "starting_structure": "a guess, made by putting other elements into another crystal's structure, with its cell estimated from like compounds, by learned potentials and a fit to DFT's volumes"}, "values": {"band_gap_eV": 2.33, "gap_type": "indirect", "least_direct_gap_eV": 2.44, "band_gap_with_spin_orbit_eV": null}, "ground_state": {"method": "r²SCAN", "program": "our DFT code", "energy_above_hull_meV_per_atom": 17, "band_gap_eV": 0.66, "band_gap_with_spin_orbit_eV": 0.56, "magnetic_order": "antiferromagnetic", "kind_of_order_is_decided_in_this_method": false}, "notes_on_the_results": {"notes": ["HSE06 with spin–orbit coupling isn't set up here for magnets. The change that the coupling makes in r²SCAN would leave a gap of 2.24 eV, but what it does to this partly filled shell there needn't hold in HSE06.", "The remaining notes are on the crystal's structure and ground state.", "The crystal's relaxation began in space group C2/c with 14 atoms in the primitive cell, and didn't keep that symmetry.", "The ground state's moments on americium are the spins alone, without the orbital moments that spin–orbit coupling brings. The real moments on americium, and their order, may be quite different, or they may vanish."]}, "run_times": {"this_property": ["Our DFT code, HSE06 single point with band energies, 2 runs (28 atoms, 24 k-points, bands at 7 k-points, spin-polarised): 29 to 40 min each on 16 vCPUs.", "Our DFT code, PBEsol+U single point, 2 runs (28 atoms, 9 k-points, spin-polarised): 21 to 37 s each on 4 vCPUs (Intel Xeon).", "Our DFT code, PBEsol+U search for the lowest filling of the orbitals (28 atoms, 9 k-points, spin-polarised, light settings): 1.9 min on 4 vCPUs (Intel Xeon).", "Together these used 18 vCPU-hours."]}}